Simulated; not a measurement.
{"formula": "Rb3La2NpSe6", "space_group": "C2/m", "property": "effective masses", "method": {"name": "r²SCAN+rVV10 without spin–orbit coupling or phonons, as the bare bands' conductivity masses, averaged over each edge's carriers at 300 K", "program": "The DFT code and BoltzTraP2 26.3.1"}, "notes": ["A carrier's mass is the harmonic mean over directions.", "The distance to the next band is the least at one k-point, among the states within 0.1 eV of the edge.", "A density-of-states mass is that of one band with both spins which would hold as many carriers.", "The moments are held in their order, which a real crystal may have lost at 300 K. Another order, even of nearly the same energy, can halve or double a heavy mass.", "In reality an actinide's 5f bands are much changed by spin–orbit coupling and by correlation, which are left out, so the figures for any edge that is made of them are only a rough guide.", "Coordinates of k are in the reciprocal axes of the conventional cell.", "The remaining notes are on the crystal's structure and ground state.", "A partly filled 5f shell has several states in r²SCAN, and a calculation can end in one that is up to 0.1 eV per atom above the lowest, with another gap and another ranking of the magnetic orders.", "The ground state's moments on neptunium are the spins alone, without the orbital moments that spin–orbit coupling brings. The real moments on neptunium, and their order, may be quite different, or they may vanish.", "r²SCAN puts the filled 5f levels of neptunium too high and the empty ones too low, so the real gap may be much wider than r²SCAN's.", "With spin–orbit coupling a gap in r²SCAN+rVV10 is usually too narrow, so it needn't be nearer the real one than the gap without.", "r²SCAN+rVV10 can choose the wrong magnetic order, or give one to a crystal that really has none."], "caution": "Some of these results are doubtful; see the notes after them.", "values": {"electron_mass_mₑ": 0.58, "electron_masses_by_direction_mₑ": {"along b": 0.52, "along a": 0.53, "normal to the ab plane": 0.72}, "electron_density_of_states_mass_mₑ": 0.88, "effective_density_of_conduction_states_at_300_K_per_cm3": 2.1e+19, "conduction_bottom_at": "zone-boundary point k = (0, 1, 0)", "distance_to_the_next_conduction_band_of_its_spin_eV": 0.24, "distance_to_the_conduction_bottom_of_the_other_spin_eV": 0.14, "hole_mass_mₑ": 4.2, "hole_masses_by_direction_mₑ": {"along a": 2.9, "along b": 3.0, "normal to the ab plane": 31}, "hole_density_of_states_mass_mₑ": 3.4, "effective_density_of_valence_states_at_300_K_per_cm3": 1.6e+20, "valence_top_at": "Γ", "distance_to_the_next_valence_band_of_its_spin_eV": 0.0, "distance_to_the_valence_top_of_the_other_spin_eV": 1.25}, "structure": {"cell": {"a": 7.631, "b": 13.218, "c": 8.275, "beta": 107.91}, "sites": [["Rb", "2a", 0, 0, 0], ["Rb", "4g", 0, 0.3322, 0], ["La", "4h", 0, 0.1666, 0.5], ["Np", "2d", 0, 0.5, 0.5], ["Se", "4i", 0.2398, 0, 0.7037], ["Se", "8j", 0.2319, 0.3359, 0.7034]], "relaxed_in": "r²SCAN+rVV10", "starting_structure": "a calculated one from the Alexandria database"}, "ground_state": {"method": "r²SCAN+rVV10", "program": "dft", "energy_above_hull_meV_per_atom": 0, "magnetic_order": "ferromagnetic", "kind_of_order_is_decided_in_this_method": false}, "notes_on_the_results": {"notes": ["Two bands of one spin meet at the valence top, to within 5 meV.", "The remaining notes are on the crystal's structure and ground state.", "The magnetic order is undecided, since the lowest states are too close to rank with confidence. The spins lie 7.6 Å or more apart and hardly couple, so they would be paramagnetic at all but the lowest temperatures.", "The gap depends on the order: in r²SCAN+rVV10 and on the same k-points, another state, with opposed spins and no net moment, has a gap that is 0.07 eV wider."], "on_the_method": {"known_error": "We have no test on magnets or on bands as narrow as its holes', whose masses depend strongly on the functional, and whose real carriers often hop as small polarons."}}, "run_times": {"this_property": ["r²SCAN+rVV10 single point with band energies, 6 runs (12 atoms, 100 k-points, spin-polarised): from 66 s (bands at 55 k-points) to 3.0 min (bands at 320 k-points) on 16 vCPUs (Intel Xeon), summing to 13 min.", "BoltzTraP2, band interpolation and Boltzmann transport (12 atoms, 10 bands, 725 irreducible k-points): 29 s on 4 vCPUs (AMD EPYC).", "Together these used 3.4 vCPU-hours."]}}